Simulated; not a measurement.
{"formula": "Bi2Se2S", "space_group": "R3m", "property": "point defect", "of": {"defect": "V on Bi's site", "site": ["Bi", "3a", 0, 0, 0.1981]}, "method": {"name": "HSE06 supercell at one k-point, with the atoms held where r²SCAN+rVV10 left them after a search in PBEsol, and corrected for its size", "program": "VASP 6.6.1, with our DFT code for the band gap and the permittivities, our DFT code for the step to the valence-band top, and pydefect 0.10.1 for the correction", "known_error": "Twelve levels of V to Ni in five semiconductors, none an oxide or halide, lay 0.2 eV too near the valence band on average and up to 0.75. Any check of this hybrid's levels against measurement, here or in the notes, used r²SCAN's step from the supercell's highest filled level to the valence-band top. None was repeated with the hybrid's own step, which is used here. That step is calculated in our DFT code, and is taken to be the same in VASP."}, "notes": ["Charges from +2 to −2 were calculated, in a supercell of 50 atoms whose images lie 10.9 Å apart. There, at one mean-value k-point, away from Γ, VASP relaxed 26 defect structures with PBEsol, and then, with r²SCAN+rVV10, the best at each charge that the defect held. A relaxation stops, often at its first step in the second functional, once it is predicted to gain under 4 meV more in the first or 8 meV in the second, and that gain is counted. One that runs out of steps may have up to 50 meV left. The size correction (after Kumagai and Oba) uses a static permittivity of 13 to 83 by axis. Of two sites it is on the one that is lowest at a charge of +2, by 0.53 eV in PBEsol. Its other charges were started only there, and on another site its levels may differ.", "Only the nearest neighbours are listed, so longer bonds may be left out.", "The remaining notes are on the crystal's structure and ground state.", "The ground state's two gaps alone don't show whether spin–orbit coupling has inverted the bands.", "Without spin–orbit coupling, the gap in r²SCAN+rVV10 of a compound of Pb, Bi or Po can be far wider than the real one, as it is in PbTe and Bi₂Te₃.", "With spin–orbit coupling a gap in r²SCAN+rVV10 is usually too narrow, unless the bands are inverted, so it needn't be nearer the real one than the gap without."], "caution": "Some of these results are doubtful; see the notes after them.", "structure": {"cell": {"a": 4.104, "c": 28.899}, "sites": [["Bi", "3a", 0, 0, 0], ["Bi", "3a", 0, 0, 0.1981], ["Se", "3a", 0, 0, 0.3876], ["Se", "3a", 0, 0, 0.5985], ["S", "3a", 0, 0, 0.8168]], "relaxed_in": "r²SCAN+rVV10", "starting_structure": "a calculated one from the Open Quantum Materials Database"}, "values": {"host_band_gap_eV": 1.11, "stable_charges": [2, 1, 0, -1], "transition_levels": [{"charges": "+2/+1", "above_valence_band_eV": 0.05, "below_conduction_band_eV": 1.06}, {"charges": "+1/0", "above_valence_band_eV": 0.16, "below_conduction_band_eV": 0.95}, {"charges": "0/-1", "above_valence_band_eV": 0.75, "below_conduction_band_eV": 0.36}]}, "ground_state": {"method": "r²SCAN+rVV10", "program": "our DFT code", "energy_above_hull_meV_per_atom": 23, "magnetic_order": "none"}, "notes_on_the_results": {"notes": ["VASP then ran HSE06 on five of the defect's structures and on the perfect cell, with the atoms held. Those are the states that were stable in r²SCAN or might become so, with any other spin that lay lowest in PBEsol but that neither of the two could hold, and the hybrid hasn't tested any other charge. The valence-band top is the perfect cell's highest level, moved by HSE06's own step from its k-point to the true top, and the gap of 1.1 eV is HSE06's by our DFT code. These values leave out spin–orbit coupling, which narrows the ground state's gap by 0.65 eV. The step from the perfect cell's highest filled level to the valence-band top is 0.24 eV, by two HSE06 runs in our DFT code on r²SCAN+rVV10's structures: the perfect supercell at its one k-point, and the crystal's own cell on a k-mesh. Having only one k-point shifts that level, usually downwards through the exact exchange, and counting the step from it cancels that error.", "As the Fermi level rises through the gap, the defect's charge goes from +2 to +1, then 0, then −1. (+2/+1) lies 0.05 eV above the valence-band top and 1.06 eV below the conduction-band bottom. (+1/0) lies 0.16 eV above the valence-band top and 0.95 eV below the conduction-band bottom. (0/−1) lies 0.75 eV above the valence-band top and 0.36 eV below the conduction-band bottom.", "Counting from the valence-band top, the study from r²SCAN+rVV10's energies, in the same gap, has (+2/+1) at 0.45 eV; (+1/0) at 0.47 eV; (0/−1) at 0.93 eV.", "At a charge of +2, it has 3 S at 2.21 to 2.25 Å and 3 Se at 2.74 to 2.83 Å, where Bi had 3 S at 2.75 Å and 3 Se at 3.06 Å. At a charge of +1, with one unpaired electron and 76% of the atoms' spin on one V, it has 3 S at 2.24 to 2.29 Å and 3 Se at 2.76 to 2.83 Å, where Bi had 3 S at 2.75 Å and 3 Se at 3.06 Å. At a charge of 0, with two unpaired electrons and 88% of the atoms' spin on one V, it has 3 S at 2.38 to 2.41 Å and 3 Se at 2.81 Å, where Bi had 3 S at 2.75 Å and 3 Se at 3.06 Å. At a charge of −1, with three unpaired electrons and 91% of the atoms' spin on one V, it has 3 S at 2.51 Å and 3 Se at 2.82 Å, where Bi had 3 S at 2.75 Å and 3 Se at 3.06 Å.", "Where V has a partly filled d or f shell, its levels are less sure, since its structures and spins come from semilocal functionals, and a hybrid too can misplace such a shell. That near the valence-band top, and at so high a charge, (+2/+1) may not lie in the gap at all, given the error of the correction for the cell's size.", "The charge +1 is stable by only 0.06 eV, which is within this method's error, so it may not be stable at all.", "The remaining notes are on the crystal's structure and ground state.", "The crystal lies 23 meV per atom above another structure of this formula, one built by analogy with a form of Bi₂Te₂S, in space group R-3m."]}, "run_times": {"this_property": ["Our DFT code, r²SCAN single point, 2 runs (5 atoms): 7 s (100 k-points) and 9 s (338 k-points) on 4 vCPUs (AMD EPYC).", "Our DFT code, r²SCAN single point with band energies, 2 runs (5 atoms, 200 k-points): 10 s (bands at 7 k-points) and 19 s (bands at 104 k-points) on 4 vCPUs (AMD EPYC).", "Our DFT code, HSE06 single point with band energies (5 atoms, 121 k-points, bands at 5 k-points): 90 s on 16 vCPUs (AMD EPYC).", "Our DFT code, r²SCAN single point with band energies (5 atoms, 144 k-points, bands at 4 k-points): 7 s on 4 vCPUs (AMD EPYC).", "Our DFT code, r²SCAN DFPT Γ-point phonons, permittivity and Born charges with their ground state (5 atoms, 200 k-points, 675-point k-mesh for the density and further k-points of its own for the field's response): 69 s on 16 vCPUs (AMD EPYC).", "pydefect, finite-size charge corrections, 35 runs: 2 to 4 s each on 4 vCPUs (AMD EPYC), summing to 1.7 min.", "Our DFT code, HSE06 single point of the perfect supercell for the step to the valence-band top (50 atoms, 1 k-point): 14 s on 16 vCPUs (Intel Xeon).", "Our DFT code, HSE06 single point with band edges for the step to the valence-band top (5 atoms, 147 k-points): 9 s on 16 vCPUs (Intel Xeon).", "Its runs, timed or not, include those on the perfect crystal, and the semilocal search for the defect's structures."]}}